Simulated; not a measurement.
{"property": "XPS core-level shifts at a defect", "host": "wurtzite AlN", "formula": "AlN", "space_group": "P6_3mc", "defect": "N on a site of Al", "symbol": "N_Al(0)", "charge": 0, "series": ["Core-level shifts of the host's atoms around native defects in wurtzite AlN"], "method": "Every value is calculated by DFT, and not measured, in the plane-wave PAW program VASP 6.6.1. The cell has 160 sites, on a lattice from r²SCAN in our DFT code, with one mean-value k-point, a cutoff of 410 eV and the PAW files Al_GW and N. The start is the lowest state of this charge in an earlier search of many sites, shapes and spins, in r²SCAN and HSE06. Its relaxation is in the meta-GGA r²SCAN, as a closed shell. That state's bonds, charges and core levels are used to choose at most three atoms, within 5.5 Å of the defect. On that structure, r²SCAN, the screened hybrid HSE06 and the GGA PBEsol give each one's binding energy as the difference of two total energies (ΔSCF), without and with a whole core hole. Its electron leaves the cell, the valence electrons relax, and the atoms and the other core electrons are held. The hole has no spin, and there is no spin–orbit coupling. Such an energy holds a constant of the PAW file, so only its shift is given, from a reference in the same supercell. Our own code aligns each cell with the perfect one by its far atoms' core levels, and takes out the potential of a charged defect's images, as Kumagai and Oba's point charges (Phys. Rev. B 89, 195205) in the crystal's calculated static permittivity. Bader charges are from critic2, with the smooth valence density summed in the whole density's basins, so they can differ from all-electron ones. The warm-ups start from neutral atoms' density, which in a charged cell draws a harmless warning from VASP's mixer (BRMIX).", "definitions": "A positive shift is to a higher binding energy. It's that between two peaks of one sample, with one Fermi level, in the limit of few defects. A defect that moves the Fermi level also moves all the peaks together, which isn't counted. A charged defect's own potential is counted, with no screening by free carriers or by a nearby defect of the other sign. The initial-state part is from the Kohn–Sham core level in the ground state, and the screening part is the rest, which is negative where the electrons screen the hole better than at the reference. The final state is the one that an SCF with a closed shell reached, and there are no satellites, widths or intensities. Few atoms lie beside a dilute defect, so a shift doesn't show that its peak could be seen. A small v is a vacancy.", "lab_check": "This method missed its lab check, whose mark was a mean miss of 25%. On 36 shifts of a host's atom with one or two known bonds changed, r²SCAN's mean miss was 0.63 eV, or 56% of the measured shifts' mean size (59% in HSE06 and 52% in PBEsol). Of the 34 that were measured at 0.3 eV or more, it gave 33 the right sign and 1 almost no shift, but it gave the smaller shift of Si–H in silicon the wrong sign. All are lines of O, C, Si, Ge or As, so no metal's line was checked, and none was measured at a lone defect in a bulk crystal. They are of the same bond at a surface, at an interface or in a film, where its strain, screening and charge differ. Our shift was too large in 13 of the 14 where our defect was charged (mostly O–H), and too small in 15 of the 22 where it was neutral. On 6 shifts between two forms of a guest, mostly in heavily doped or implanted samples, r²SCAN's mean miss was 2.55 eV (89%), with every sign right. Most of that miss is from two shifts in SiO₂ between forms of opposite charge, which it made about 2.5 times too large.", "known_error": "In our tests in r²SCAN, a cell about twice as large moved 35 shifts at 16 charged defects by a mean 0.02 eV (1.5% of their mean size) and at most 0.08, and 12 shifts at 6 neutral ones by a mean 0.04 eV (6%) and at most 0.15, at a deep defect in silicon. A cutoff of 600 eV with harder PAW files for the light elements moved 20 shifts by a mean 0.01 eV (0.7%). Like atoms' core levels in the perfect cells differ by up to 0.04 eV, and mostly by under 0.01, so a shift of under 0.1 eV means little. Searching 47 defects again, with three times the random moves, found a state that was over 0.1 eV lower at 5 of their 154 stable charges (3%), all in oxides.", "notes": ["In our tests on a few gas molecules, the frozen core of this PAW file for Al put two Al 2p shifts a mean 0.15 eV (12%) off all-electron ΔSCF's in PySCF."], "lines": [{"line": "N 1s", "atom": "N1", "which": "part of the defect itself, on no site of N's own or sharing one", "neighbours_in_r²SCAN": "3 N at 1.54 to 1.57 Å", "Bader_charge_in_r²SCAN_e": -0.21, "against": "the line of N in the perfect crystal", "shift_eV": {"r²SCAN": 4.53, "HSE06": 4.67, "PBEsol": 4.44}, "agreement_between_methods": "The three methods agree on the sign. They span 0.23 eV, or 5% of their mean size.", "parts_in_r²SCAN_eV": {"initial_state": 4.98, "screening": -0.45}, "alignment_and_images_included_in_r²SCAN_eV": -0.05, "reference_sites_in_r²SCAN": [{"neighbours": "4 Al at 1.89 to 1.90 Å", "Bader_charge_e": -2.4}]}, {"line": "N 1s", "atom": "N12", "which": "of the N at and around the defect, the one with the largest negative initial-state shift, which is on or near a site of its own, 3.1 Å from the nearest part of the defect", "neighbours_in_r²SCAN": "3 Al at 1.80 to 1.81 Å", "Bader_charge_in_r²SCAN_e": -2.31, "against": "the line of N in the perfect crystal", "shift_eV": {"r²SCAN": -1.71, "HSE06": -1.73, "PBEsol": -1.6}, "agreement_between_methods": "The three methods agree on the sign. They span 0.13 eV, or 8% of their mean size.", "parts_in_r²SCAN_eV": {"initial_state": -1.58, "screening": -0.13}, "alignment_and_images_included_in_r²SCAN_eV": -0.05, "reference_sites_in_r²SCAN": [{"neighbours": "4 Al at 1.89 to 1.90 Å", "Bader_charge_e": -2.4}]}, {"line": "Al 2p", "atom": "Al18", "which": "of the Al at and around the defect, the one with the largest initial-state shift, which is on or near a site of its own, 4.0 Å from the nearest part of the defect", "neighbours_in_r²SCAN": "4 N at 1.80 to 1.91 Å", "Bader_charge_in_r²SCAN_e": 2.4, "against": "the line of Al in the perfect crystal", "shift_eV": {"r²SCAN": -0.7, "HSE06": -0.7, "PBEsol": -0.65}, "agreement_between_methods": "The three methods agree on the sign. They span 0.05 eV, or 7% of their mean size.", "parts_in_r²SCAN_eV": {"initial_state": -0.69, "screening": -0.01}, "alignment_and_images_included_in_r²SCAN_eV": -0.05, "reference_sites_in_r²SCAN": [{"neighbours": "4 N at 1.89 to 1.90 Å", "Bader_charge_e": 2.4}]}], "structure_in_r²SCAN": {"shape": "One N lies 0.96 Å from a 4-fold site of Al, with 3 N at 1.54 to 1.57 Å.", "largest_force_eV_per_Å": 0.02, "triplet_above_the_closed_shell_at_this_structure_and_k_point_eV": 2.66, "nearest_and_most_shifted_atoms": {"columns": "atom, x, y and z (Å from the defect's middle), Bader charge (e), and initial-state shift (eV; Al 2p and N 1s) from its own site in the perfect crystal, or for one of the defect's own atoms from its reference", "rows": ["N1 0.000 0.000 0.000 -0.21 +4.98", "N2 -0.641 -0.369 1.347 -1.55 +2.00", "N3 0.638 -1.188 -0.808 -1.57 +1.88", "N4 -0.703 1.154 -0.807 -1.57 +1.90", "Al5 2.301 -0.376 -0.263 +2.40 +0.13", "Al6 0.830 2.203 -0.270 +2.40 +0.17", "Al7 -0.746 1.393 2.176 +2.39 +0.25", "Al8 0.830 -1.342 2.180 +2.39 +0.25", "N9 2.371 1.374 -0.916 -2.39 -0.08", "N10 0.805 2.269 1.614 -2.39 +0.03", "N11 2.363 -0.435 1.622 -2.39 +0.02", "N12 -2.522 -1.454 -0.919 -2.31 -1.58", "Al13 0.696 -1.302 -2.778 +2.39 +0.29", "Al14 -0.779 1.260 -2.779 +2.39 +0.30", "Al15 -2.342 2.129 -0.278 +2.40 +0.43", "Al16 0.668 -3.097 -0.277 +2.40 +0.43", "Al17 -2.383 -1.371 -2.726 +2.40 -0.57", "Al18 -2.392 -3.150 -0.341 +2.40 -0.69", "Al19 -3.926 -0.493 -0.343 +2.40 -0.68"]}, "primitive_cell_Å": ["3.1071 0.0000 0.0000", "-1.5536 2.6908 0.0000", "0.0000 0.0000 4.9789"], "supercell_matrix": [[-4, 0, 0], [1, -2, 2], [2, 5, 0]], "nearest_image_Å": 12.4}, "run_times": ["r²SCAN relaxation in VASP, with core levels and a triplet's single point (160 atoms): 579 s on 16 vCPUs (Intel Xeon).", "r²SCAN relaxation of the perfect cell in VASP, with core levels (160 atoms): 205 s on 16 vCPUs (AMD EPYC).", "r²SCAN single point in VASP, and its Bader charges in critic2, 2 runs (160 atoms): 245 to 451 s each on 16 vCPUs (AMD EPYC, Intel Xeon).", "r²SCAN single points without a core hole and with each, in VASP, from a semilocal warm-up, 3 runs (160 atoms): 252 to 709 s each on 16 vCPUs (AMD EPYC).", "HSE06 single point without a core hole, in VASP, from a semilocal warm-up, 2 runs (160 atoms): 494 to 627 s each on 16 vCPUs (Intel Xeon).", "HSE06 single point with a core hole, in VASP, from a semilocal warm-up, 5 runs (160 atoms): 327 to 525 s each on 16 vCPUs (AMD EPYC, Intel Xeon).", "PBEsol single points without a core hole and with each, in VASP, from a semilocal warm-up, 3 runs (160 atoms): 89 to 336 s each on 16 vCPUs (AMD EPYC, Intel Xeon).", "PBEsol single point without a core hole, in VASP, from a semilocal warm-up (160 atoms): 59 s on 16 vCPUs (Intel Xeon)."]}